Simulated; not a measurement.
{"formula": "Nb3AlC2", "space_group": "P6_3/mmc", "property": "surface energy and work function", "of": {"face": "(0 0 0 1)", "terminations": ["Nb, with C at 1.24 Å beneath it as cut", "Al, with Nb at 2.24 Å beneath it as cut"]}, "method": {"name": "r²SCAN on a slab", "program": "dft", "known_error": "In our r²SCAN tests, work functions were 0.2 eV too low on average and up to 0.7 (37 faces of 16 crystals), and five elements' mean surface energies within 21% of measurement; compounds' are untested."}, "notes": ["The surface stress is rough: in our test on one face of a metal, it went from 0.8 to 1.9 N/m with the mesh and the thickness.", "The cut breaks 35.8 Nb–Al (2.87 Å) bonds per nm², for the two new faces together.", "The slab's two sides differ, so its energy and stress are their means, and any pair of numbers is in the order of the terminations.", "The slab is bare and stoichiometric. A learned potential (PET-OMat) chose its cut and starting positions, from which r²SCAN relaxed it, with its middle held. A reconstruction may have been missed, and no other thickness was tried."], "structure": {"cell": {"a": 3.113, "c": 19.222}, "sites": [["Nb", "2a", 0, 0, 0], ["Nb", "4f", "1/3", "2/3", 0.1335], ["Al", "2b", 0, 0, 0.25], ["C", "4f", "1/3", "2/3", 0.5688]], "relaxed_in": "r²SCAN", "starting_structure": "a calculated one from the Materials Project", "slab": {"atoms": 12, "thickness_A": 19.2, "surface_cell": {"a": 3.11, "b": 3.11, "gamma": 120.0}}}, "values": {"mean_surface_energy_J_per_m2": 2.45, "work_function_eV": [4.71, 4.11], "mean_tensile_surface_stress_averaged_over_directions_N_per_m": 1.1, "outer_atoms_move_out_from_slab_middle_A": [{"Nb": -0.07}, {"Al": -0.02}]}, "ground_state": {"method": "r²SCAN", "program": "dft", "energy_above_hull_meV_per_atom": 0, "magnetic_order": "none"}, "run_times": {"this_property": ["The learned potential PET-OMat, first guess at the structure, which DFT may not use (12 atoms): 8 s on 4 vCPUs (Intel Xeon).", "The learned potential PET-OMat, screening and relaxations of candidate slabs, 4 runs: from 33 s (at most 112 atoms, 1 face) to 2.1 min (at most 112 atoms, 13 faces) on 16 vCPUs, summing to 5.5 min.", "r²SCAN relaxation in a fixed cell (48 atoms, 24 k-points, cell with vacuum, 7 steps): 67 s on 16 vCPUs (Intel Xeon).", "r²SCAN single point (48 atoms, 54 k-points, cell with vacuum): 41 s on 16 vCPUs (AMD EPYC).", "r²SCAN single point, 2 runs (12 atoms, 1,350 k-points): 57 to 71 s each on 4 vCPUs (Intel Xeon 6975P-C).", "r²SCAN relaxation in a fixed cell, 2 runs (cell with vacuum, 5 steps): 11 s (12 atoms, 144 k-points) and 2.6 min (48 atoms, 24 k-points) on 16 vCPUs.", "r²SCAN single point, 2 runs (12 atoms): 21 s (324 k-points, cell with vacuum) and 22 s (1,296 k-points) on 4 vCPUs (AMD EPYC).", "r²SCAN single point (48 atoms, 54 k-points, cell with vacuum): 1.7 min on 16 vCPUs (AMD EPYC).", "Together these used 3.3 vCPU-hours.", "These runs were for 3 cuts of its faces together."]}}